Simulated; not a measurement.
{"formula": "Ba(NH3)2(BH4)2", "space_group": "Pnc2", "property": "electric field gradients and quadrupole couplings", "method": {"name": "r²SCAN+rVV10", "program": "dft", "known_error": "In our tests on 74 crystals, 83 quadrupole couplings of various elements lay typically 10% from the measured ones, and within 25% four times in five, though small ones can be far off."}, "notes": ["The gradients are for atoms at rest. Vzz is the tensor's principal value of largest size. A coupling is the size of eQVzz/h, for the isotope's tabulated quadrupole moment Q (Stone, IAEA, INDC(NDS)-0833, 2021). A site's number counts its element's sites in the structure's order.", "Our tests had no ²H, and no ¹⁴N in a molecule. Where water or a CH₃, NH₃ or NH₄ group turns, a measured coupling is an average, and can be far smaller.", "The remaining notes are on the crystal's structure and ground state.", "The gap in r²SCAN+rVV10 is typically 20 to 30% too narrow, by our tests."], "caution": "Some of these results are doubtful; see the notes after them.", "values": {"sites": {"Ba": {"Vzz_1e21_V_per_m2": 10.8, "asymmetry": 0.69, "isotope": "137Ba", "quadrupole_coupling_size_MHz": 61.7, "highest_NQR_line_MHz": 33.2}, "B": {"Vzz_1e21_V_per_m2": -0.192, "asymmetry": 0.98, "isotope": "11B", "quadrupole_coupling_size_MHz": 0.189, "highest_NQR_line_MHz": 0.109}, "N": {"Vzz_1e21_V_per_m2": -7.18, "asymmetry": 0.07, "isotope": "14N", "quadrupole_coupling_size_MHz": 3.55, "highest_NQR_line_MHz": 2.72}, "H1": {"Vzz_1e21_V_per_m2": 1.73, "asymmetry": 0.07, "isotope": "2H", "quadrupole_coupling_size_MHz": 0.12, "highest_NQR_line_MHz": 0.092}, "H2": {"Vzz_1e21_V_per_m2": 1.7, "asymmetry": 0.07, "isotope": "2H", "quadrupole_coupling_size_MHz": 0.118, "highest_NQR_line_MHz": 0.09}, "H3": {"Vzz_1e21_V_per_m2": 3.54, "asymmetry": 0.1, "isotope": "2H", "quadrupole_coupling_size_MHz": 0.245, "highest_NQR_line_MHz": 0.19}, "H4": {"Vzz_1e21_V_per_m2": 1.8, "asymmetry": 0.08, "isotope": "2H", "quadrupole_coupling_size_MHz": 0.124, "highest_NQR_line_MHz": 0.096}, "H5": {"Vzz_1e21_V_per_m2": 1.79, "asymmetry": 0.08, "isotope": "2H", "quadrupole_coupling_size_MHz": 0.123, "highest_NQR_line_MHz": 0.095}, "H6": {"Vzz_1e21_V_per_m2": 3.67, "asymmetry": 0.09, "isotope": "2H", "quadrupole_coupling_size_MHz": 0.254, "highest_NQR_line_MHz": 0.196}, "H7": {"Vzz_1e21_V_per_m2": 3.54, "asymmetry": 0.1, "isotope": "2H", "quadrupole_coupling_size_MHz": 0.245, "highest_NQR_line_MHz": 0.19}}}, "structure": {"cell": {"a": 6.652, "b": 6.598, "c": 8.256}, "sites": [["Ba", "2a", 0, 0, 0.0142], ["B", "4c", 0.2265, 0.2538, 0.2597], ["N", "4c", 0.3136, 0.6999, 0.0123], ["H", "4c", 0.1187, 0.1458, 0.6699], ["H", "4c", 0.1164, 0.1536, 0.3486], ["H", "4c", 0.2667, 0.5661, 0.964], ["H", "4c", 0.333, 0.1393, 0.1818], ["H", "4c", 0.3293, 0.1305, 0.8404], ["H", "4c", 0.3646, 0.6649, 0.125], ["H", "4c", 0.4387, 0.7596, 0.449]], "relaxed_in": "r²SCAN+rVV10", "starting_structure": "a measured one from the Crystallography Open Database"}, "ground_state": {"method": "r²SCAN+rVV10", "program": "dft", "energy_above_hull_meV_per_atom": 2, "magnetic_order": "none"}, "notes_on_the_results": {"notes": ["By Löwdin's projections, B's p orbital along the axis of Vzz holds 0.97 electrons, and the two across it 0.93 each on average. These counts move charge from anions to cations, so they compare only between sites with like neighbours, and to about 0.03 electron. In our tests an imbalance of under 0.2 electron followed the gradient poorly.", "Where the asymmetry is near 1, Vzz's sign and axis say little.", "The remaining notes are on the crystal's structure and ground state.", "Its volume ends 9% smaller than in the measured structure from which it began. The calculation leaves out thermal and zero-point expansion."]}, "run_times": {"this_property": ["r²SCAN+rVV10 single point with electric field gradients (38 atoms, 96 k-points): 11 s on 16 vCPUs (AMD EPYC).", "r²SCAN+rVV10 single point (38 atoms, 96 k-points): 15 s on 16 vCPUs (AMD EPYC).", "Together these used 6.9 vCPU-minutes."]}}